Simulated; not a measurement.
{"formula": "V3Ga", "space_group": "P4/mmm", "property": "magnetic ground state among collinear orders", "method": {"name": "r²SCAN", "program": "dft", "known_error": "On metals of V to Ni other than oxides and halides in our tests, it told rightly whether a magnet has a net moment or is an antiferromagnet in 82 of 96, made strong magnets' net moments 14% too large on average, and gave moments to 13 of 22 that have no magnetic order. Its competing phases and elements may have used any of our builds. Put on one zero, their energies agreed within 0.13 meV per atom in nine of ten, but about one magnetic run in fifty ended in another state."}, "notes": ["The moments are spins alone, and a site's is that within a sphere whose radius is about 0.4 of its atom's shortest bond.", "A label such as V2 counts that element's sites, in the structure's order.", "Plain r²SCAN's moments in the antiferromagnetic metals that we tested were about right where the measured ones are large, but 1 to 2 μB too high where those are about 2 μB or less. Plain r²SCAN also gives moments, small or large, to many metals that have no magnetic order."], "caution": "Some of these results are doubtful; see the notes after them.", "values": {"magnetic_order": "antiferromagnetic", "kind_of_order_is_decided_in_this_method": true, "net_moment_μB_per_formula_unit": 0.0, "site_moments_μB": {"V2": [1.5, -1.5]}, "list_of_orders": [{"order": "the ground state's order (spins opposed in all of the V2–V2 pairs at 2.93 Å)", "energy_meV_per_magnetic_atom": -39}, {"order": "no moments", "energy_meV_per_magnetic_atom": 0}]}, "structure": {"cell": {"a": 4.144, "c": 3.218}, "sites": [["V", "1a", 0, 0, 0], ["V", "2e", 0, 0.5, 0.5], ["Ga", "1c", 0.5, 0.5, 0]], "relaxed_in": "r²SCAN", "starting_structure": "a calculated one from the Alexandria database"}, "ground_state": {"method": "r²SCAN", "program": "dft", "energy_above_hull_meV_per_atom": 45}, "notes_on_the_results": {"notes": ["By their coarse meshes of k-points, the list's energies can be several meV off.", "The crystal lies 45 meV per atom above another structure of this formula, one from our own calculations in space group Fm-3m.", "Another structure of this formula, one from the Materials Project in space group Pm-3n, lies 16 meV per atom below the crystal.", "Spins are opposed in all of the V2–V2 pairs at 2.93 Å and in all at 3.22 Å.", "This is the lowest state found from 16 collinear starts. The list's distances and energies, per magnetic atom, are from rougher runs with fewer k-points, on one structure close to the final one. With the two compared states relaxed and with the full k-points, this state lies 17.2 meV per magnetic atom below the state without moments. The atoms that count as magnetic here are 2/3 of the V."]}}